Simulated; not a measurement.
{"film": "amorphous Ga–Zn oxide (Ga:Zn = 1:2)", "defect": "one H in an oxygen vacancy", "method": "Plane-wave PAW DFT in VASP 6.6.1, with the potentials In_d, Ga_d_GW, Zn, O and H, at 450 eV, in a periodic amorphous cell of about 72 metal atoms, made self-consistent at the one k-point (¼, ¼, ¼). Each run begins with a rough one in PBEsol, which in a charged cell gives a BRMIX warning, as it starts from neutral atoms. Every run is a single point at a structure that r²SCAN relaxed in our DFT code, in a cell that a learned potential had quenched. A defect's structure is a minimum from a search about one site. It needn't be the lowest there, nor its charge the stable one. The cell has one defect for about 100 O, and a uniform background cancels any charge. Its O are matched to the perfect film's by the least movement, which also names any vacant site, and a distance from the defect is from the nearest of that site and its H. r²SCAN and LAK are meta-GGAs, and HSE06 is a screened hybrid. A quadrupole coupling, as NMR sees it, is C_Q = eQV_zz/h, where V_zz is the largest principal value in size of the electric field gradient at the nucleus, with the atoms at rest and no spin. η is that tensor's asymmetry, from 0 to 1, and near 1 the sign of C_Q means little. Q is 2.85783 for ²H, −25.58 for ¹⁷O, 772 for ¹¹⁵In, 107 for ⁷¹Ga and 122 for ⁶⁷Zn, in mb (Pyykkö, Mol. Phys. 116, 1328, 2018), the last good to 8%. The cores are frozen, so their polarisation is left out. The atoms described are any H, any hydroxyl's O, the nearest metal to any H on metal and, where electrons are trapped, the nearby metal or pair of metals whose spheres gain most s electrons in r²SCAN. Beside an H, those must also match the metals that hold the electrons in our DFT code. If that leaves no O or no metal, the most changed one is added, which is that within 4 Å whose 1s level the defect moves most, up or down. In, Ga and Zn count as bonded to O within 2.65, 2.35 and 2.5 Å, and to H within 2.45, 2.2 and 2.25, and H to O within 1.3.", "film's_making": "The film is modelled by 7 cubic, periodic and stoichiometric cells of 156 atoms, with no surface and no hydrogen of their own. A learned potential cooled each from a melt, at 30 K/ps from 1,900 to 700 K, at no pressure. Most compositions were cooled more slowly, but those like this one then tend to crystallise. 1 more of this film's cells was dropped for beginning to crystallise. r²SCAN relaxed the cells to zero pressure, though a cube keeps a shear stress of about 1 GPa, and aged them: it put a vacancy (neutral, and +2) or a proton at each O, or a hydride beside each metal atom, relaxed, undid that and relaxed again, and kept any form that was over 0.04 eV lower with no O–O or metal–metal bond. A wider search can still find lower ones. A sputtered or ALD film isn't made so, and its structure may differ.", "known_errors": "Against PySCF's r²SCAN with all electrons in 11 small molecules, the gradients at In, Ga and Zn were on average 10 to 12% too small with the usual potentials, and 2 to 4% with semicore ones, which free the next s and p shells. With either they were about 4% too small at O, and 3% too large at H. In four cells of amorphous InGaZnO₄, semicore potentials raised In's by 10%, Ga's by 9% and Zn's by 4%. No value here is corrected for that. In five defects' cells with the usual potentials, a cutoff of 600 eV or four k-points moved an element's in r²SCAN by under 1% on average. No larger cell was tried, and no second code has repeated a film.", "lab_check": "Against seven measured couplings of Zn, Ga and O in crystalline oxides and hydroxides, r²SCAN's median miss was 20%, which misses our bar of 15%, LAK's 20% and HSE06's 18%. r²SCAN's were 20 to 26% too small at three Ga, 43% at the one Zn, and up to 17% too large at three O. With semicore potentials, which we tried afterwards, its median miss was 18%. We found none at In or H, or in a film.", "series": "Quadrupole couplings: single H atoms in oxygen vacancies in amorphous Ga–Zn oxide (Ga:Zn = 1:2)", "cell": {"name": "cell 7, site 140", "atoms_with_no_defect": "Ga24 Zn48 O84", "side_Å": 12.62, "film's_density_g/cm³": 5.14}, "charge": "−1", "hydrogen_is": "H on metal", "metals_about_the_vacant_site_in_the_perfect_film": "GaZn2", "atoms_within_4_Å_of_the_defect_or_described_below,_by_their_numbers_in_this_cell,_xyz_in_Å": "the vacant site: 2.70 2.45 -1.68; H 155: 0.00 0.00 0.00; Zn 71: 1.81 1.36 -1.79; Ga 9: -1.07 1.29 0.10; Zn 63: 2.74 2.94 -3.31; Zn 25: 1.10 -0.77 1.09; Ga 13: 2.58 3.63 0.09; O 112: 1.56 2.10 0.10; O 82: -1.18 1.67 1.87; O 113: -2.78 0.56 -0.05; O 132: 4.37 4.20 -0.16; O 150: 1.82 5.09 -0.68; O 126: -1.73 -1.34 -2.02; O 154: 4.83 1.27 0.04; O 140: 1.69 -2.45 0.25; O 145: 2.55 -0.57 -1.83; Ga 4: 5.56 2.84 -0.56; O 143: 0.16 0.82 -3.00; O 105: -1.21 2.82 -0.90; Zn 62: 4.31 -0.27 -0.94; Zn 24: 0.60 2.63 1.85; O 86: 1.87 4.30 -4.33; Ga 2: -0.39 -0.96 -3.19; O 89: 0.77 -1.29 3.00; O 115: 2.85 -0.13 1.81; O 101: 4.28 2.51 -4.71; O 134: 6.08 2.70 -2.31; Ga 14: 5.44 1.60 -3.62; O 131: -2.41 -1.15 2.27; Ga 15: 2.08 -2.39 -1.54; O 92: 4.96 -0.03 -2.87; Ga 1: -3.15 -0.24 -1.66; Zn 28: 3.82 1.52 1.68; Zn 65: -1.22 -3.12 -1.60; O 95: 0.66 -2.46 -2.73; Zn 27: -1.26 2.26 -2.74; O 79: 3.14 3.34 1.97; Ga 0: -3.35 0.30 1.76; O 87: -1.12 -3.65 0.18; Zn 29: 3.32 -0.79 -3.71; Zn 59: 0.53 -3.71 1.18; Zn 38: -1.08 -1.16 3.63; Zn 45: 1.82 0.23 3.54", "about_this_form": ["A wider search in r²SCAN has since found a lower form at this site and charge.", "Its H is bonded as at charge +1, and metals nearby trap the two further electrons. Except in Ga-rich films with no In, such forms nearly always lie over their site's form at +1 in HSE06, even with the Fermi level at the conduction edge."], "nuclei": [{"nucleus": "²H of atom 155", "is": "an H on metal", "neighbours_(and_how_many_O_each_metal_has)": "Ga at 1.68 Å (3 O), Zn at 1.73 Å (3 O); nearest O at 2.62 and 2.77 Å", "C_Q_MHz": {"r²SCAN": 0.073, "LAK": 0.075, "HSE06": 0.076}, "η": {"r²SCAN": 0.24, "LAK": 0.24, "HSE06": 0.24}}, {"nucleus": "¹⁷O of atom 79", "is": "the most changed O within 4 Å", "neighbours_(and_how_many_O_each_metal_has)": "Zn at 1.97 Å (4 O), Ga at 1.99 Å (4 O), Zn at 2.02 Å (4 O), Zn at 2.03 Å (4 O)", "from_the_defect_Å": 3.78, "in_the_perfect_film": "Ga at 1.81 Å (4 O), Zn at 1.92 Å (4 O), Zn at 1.93 Å (4 O)", "moved_from_there_Å": 1.18, "in_the_perfect_film_in_r²SCAN": {"C_Q_MHz": 4.91, "η": 0.29}, "C_Q_MHz": {"r²SCAN": 2.04, "LAK": 2.02, "HSE06": 2.06}, "η": {"r²SCAN": 0.69, "LAK": 0.71, "HSE06": 0.7}}, {"nucleus": "⁷¹Ga of atom 9", "is": "the nearest metal to an H on metal", "neighbours": "O at 1.82, 1.84 and 1.86 Å; H at 1.68 Å; nearest metal Zn at 2.77 Å", "from_the_defect_Å": 1.68, "in_the_perfect_film": "O at 1.82, 1.82, 1.85 and 1.86 Å; nearest metal Zn at 2.89 Å", "moved_from_there_Å": 0.1, "in_the_perfect_film_in_r²SCAN": {"C_Q_MHz": 8.9, "η": 0.58}, "C_Q_MHz": {"r²SCAN": -11.6, "LAK": -11.6, "HSE06": -12.4}, "η": {"r²SCAN": 0.71, "LAK": 0.7, "HSE06": 0.67}}, {"nucleus": "⁶⁷Zn of atom 63", "is": "a metal with a share of the trapped electrons", "neighbours": "O at 1.90 and 2.13 Å; nearest metal Zn at 2.38 Å", "from_the_defect_Å": 1.71, "in_the_perfect_film": "O at 1.84, 1.86 and 2.01 Å; nearest metal Ga at 3.08 Å", "moved_from_there_Å": 0.3, "s_electrons_gained_in_r²SCAN": 0.14, "in_the_perfect_film_in_r²SCAN": {"C_Q_MHz": 53.1, "η": 0.5}, "C_Q_MHz": {"r²SCAN": 41.5, "LAK": 42.0, "HSE06": 42.1}, "η": {"r²SCAN": 0.92, "LAK": 0.93, "HSE06": 0.97}}, {"nucleus": "⁶⁷Zn of atom 71", "is": "a metal with a share of the trapped electrons", "neighbours": "O at 2.05, 2.07 and 2.12 Å; nearest metal Zn at 2.38 Å", "from_the_defect_Å": 1.41, "in_the_perfect_film": "O at 1.93, 1.94, 2.01 and 2.02 Å; nearest metal Zn at 3.10 Å", "moved_from_there_Å": 0.58, "s_electrons_gained_in_r²SCAN": 0.08, "in_the_perfect_film_in_r²SCAN": {"C_Q_MHz": -14.4, "η": 0.2}, "C_Q_MHz": {"r²SCAN": 14.4, "LAK": 14.9, "HSE06": 15.1}, "η": {"r²SCAN": 0.31, "LAK": 0.36, "HSE06": 0.36}}], "other_atoms_within_4_Å": {"columns": "the atom (and its neighbours), its distance from the defect in Å, C_Q in MHz in the perfect film in r²SCAN, the same here in r²SCAN, LAK and HSE06, and η here in r²SCAN", "rows": ["Zn 25 (3 O and 1 H, was 4 O) 1.73 -19.3 -10.0 -10.1 -10.1 0.66", "Ga 13 (4 O) 2.12 -14.3 35.7 35.9 36.8 0.43", "O 112 (GaZn2) 2.14 5.05 5.27 5.00 5.43 0.03", "O 82 (GaZn2) 2.77 2.39 -2.91 -2.80 -3.01 0.77", "O 113 (Ga3) 2.83 5.73 5.66 5.22 5.87 0.48", "O 132 (Ga2Zn) 2.85 5.25 4.40 4.21 4.48 0.16", "O 150 (Ga2Zn) 2.95 -4.81 -4.38 -4.08 -4.59 0.98", "O 126 (Ga2Zn) 2.98 5.07 4.88 4.44 5.10 0.51", "O 154 (GaZn2) 2.98 4.16 4.17 3.89 4.32 0.55", "O 140 (GaZn2) 2.98 -3.80 -3.66 -3.48 -3.84 0.88", "O 145 (GaZn3) 3.03 1.94 2.10 2.02 2.12 0.92", "Ga 4 (4 O) 3.09 4.6 -4.9 -4.9 -4.9 0.49", "O 143 (GaZn3) 3.12 -2.45 -2.70 -2.60 -2.81 0.75", "O 105 (GaZn2) 3.20 5.27 6.41 5.99 6.57 0.38", "Zn 62 (4 O) 3.24 -24.3 -21.7 -22.0 -22.3 0.80", "Zn 24 (4 O) 3.27 27.1 -14.0 -14.2 -14.2 0.40", "O 86 (GaZn2) 3.34 4.97 4.70 4.28 4.91 0.44", "Ga 2 (4 O) 3.35 -17.5 -15.8 -15.7 -16.5 0.93", "O 89 (GaZn3) 3.36 -1.38 -1.52 -1.53 -1.52 0.65", "O 115 (Zn4) 3.39 -2.35 2.63 2.54 2.67 0.78", "O 101 (GaZn3) 3.42 3.44 -3.81 -3.62 -4.02 0.48", "O 134 (Ga2Zn) 3.45 5.27 5.32 4.88 5.56 0.56", "Ga 14 (4 O) 3.47 13.9 15.9 15.9 16.6 0.81", "O 131 (GaZn2) 3.51 4.88 4.83 4.44 5.01 0.35", "Ga 15 (4 O) 3.52 14.4 14.5 14.6 14.8 0.44", "O 92 (GaZn3) 3.56 2.79 2.84 2.80 2.88 0.84", "Ga 1 (4 O) 3.57 10.9 10.7 10.7 11.2 0.78", "Zn 28 (4 O) 3.65 17.8 19.1 19.5 19.8 0.61", "Zn 65 (4 O) 3.71 41.0 44.1 44.7 44.6 0.20", "O 95 (Ga2Zn2) 3.74 -3.98 -3.83 -3.63 -3.99 0.78", "Zn 27 (4 O) 3.77 15.4 15.1 15.3 15.4 0.77", "Ga 0 (4 O) 3.79 -17.7 -18.6 -18.7 -19.5 0.66", "O 87 (GaZn2) 3.82 4.37 4.47 4.15 4.63 0.24", "Zn 29 (4 O) 3.88 -18.5 -17.9 -18.3 -18.6 0.40", "Zn 59 (4 O) 3.92 27.1 19.6 20.0 -20.1 0.98", "Zn 38 (4 O) 3.96 25.9 24.9 25.2 25.3 0.56", "Zn 45 (4 O) 3.99 20.8 22.2 22.7 22.6 0.80"]}, "run_times": ["r²SCAN ground state, with core levels and field gradients, in VASP, 2 runs (156 atoms): 470 to 505 s each on 16 vCPUs (AMD EPYC).", "LAK ground state, with core levels and field gradients, in VASP (156 atoms): 401 s on 16 vCPUs (Intel Xeon).", "HSE06 ground state, with core levels and field gradients, in VASP (156 atoms): 2,893 s on 16 vCPUs (AMD EPYC)."]}